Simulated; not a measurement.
{"formula": "La3Sb5O12", "space_group": "I-43m", "property": "shifts of the vibrations at Γ with pressure", "method": {"name": "harmonic modes at Γ, from force constants by perturbation theory in r²SCAN, in cells with 2% less and more volume, with the shape and atoms relaxed", "program": "The DFT code, with our own scripts for the modes and their slopes", "known_error": "In our tests on 14 insulators without moments, half of 62 measured slopes, all under 10 cm⁻¹ per GPa, were met within 0.4, and nine in ten within 1.1."}, "notes": ["A Grüneisen parameter is −d ln ν/d ln V, and a slope is that times the frequency over the bulk modulus, both at zero pressure and 0 K.", "In our tests, two codes' Grüneisen parameters differed by up to 0.15 for lines above 170 cm⁻¹, and mostly by up to 0.4 for those from 90 to 150, and none under 90 was compared. For a line near 90 cm⁻¹ that pressure softens fast, they were −5.9 and −4.4.", "Polar modes are taken at their transverse frequencies.", "The values leave out spin–orbit coupling.", "The remaining notes are on the crystal's structure and ground state.", "The gap in r²SCAN is typically 20 to 30% too narrow, by our tests."], "values": {"highest_mode_slope_cm-1_per_GPa": 4.2, "highest_mode_gruneisen_parameter": 0.36, "least_gruneisen_parameter_of_modes_from_50_cm-1": 0.06, "modes": [{"frequency_cm-1": 51, "symmetry": "T1", "allowed_in": "neither Raman nor infrared", "gruneisen_parameter": 2.9, "slope_cm-1_per_GPa": 2.5, "kinetic_energy_and_motion": "Sb 61%, La 36%"}, {"frequency_cm-1": 72, "symmetry": "T2", "allowed_in": "Raman and infrared", "gruneisen_parameter": 1.5, "slope_cm-1_per_GPa": 1.9, "kinetic_energy_and_motion": "Sb 64%, La 27%; bends Sb₁₀O₂₄ groups"}, {"frequency_cm-1": 81, "symmetry": "T1", "allowed_in": "neither Raman nor infrared", "gruneisen_parameter": 3.1, "slope_cm-1_per_GPa": 4.3, "kinetic_energy_and_motion": "La 65%, Sb 18%, O 17%"}, {"frequency_cm-1": 91, "symmetry": "T2", "allowed_in": "Raman and infrared", "gruneisen_parameter": 0.9, "slope_cm-1_per_GPa": 1.4, "kinetic_energy_and_motion": "Sb 57%, La 30%; bends Sb₁₀O₂₄ groups"}, {"frequency_cm-1": 97, "symmetry": "A2", "allowed_in": "neither Raman nor infrared", "gruneisen_parameter": 0.9, "slope_cm-1_per_GPa": 1.5, "kinetic_energy_and_motion": "La 91%"}, {"frequency_cm-1": 99, "symmetry": "T1", "allowed_in": "neither Raman nor infrared", "gruneisen_parameter": 0.8, "slope_cm-1_per_GPa": 1.4, "kinetic_energy_and_motion": "Sb 50%, La 46%"}, {"frequency_cm-1": 103, "symmetry": "T2", "allowed_in": "Raman and infrared", "gruneisen_parameter": 2.1, "slope_cm-1_per_GPa": 3.7, "kinetic_energy_and_motion": "Sb 64%, O 18%, La 18%; bends Sb₁₀O₂₄ groups"}, {"frequency_cm-1": 107, "symmetry": "E", "allowed_in": "Raman", "gruneisen_parameter": 0.2, "slope_cm-1_per_GPa": 0.3, "kinetic_energy_and_motion": "Sb 63%, La 25%; bends Sb₁₀O₂₄ groups"}, {"frequency_cm-1": 119, "symmetry": "E", "allowed_in": "Raman", "gruneisen_parameter": 1.4, "slope_cm-1_per_GPa": 2.8, "kinetic_energy_and_motion": "Sb 66%, O 28%; bends Sb₁₀O₂₄ groups"}, {"frequency_cm-1": 127, "symmetry": "T1", "allowed_in": "neither Raman nor infrared", "gruneisen_parameter": 0.6, "slope_cm-1_per_GPa": 1.4, "kinetic_energy_and_motion": "Sb 49%, O 30%, La 21%; bends Sb₁₀O₂₄ groups"}, {"frequency_cm-1": 131, "symmetry": "T2", "allowed_in": "Raman and infrared", "gruneisen_parameter": 0.7, "slope_cm-1_per_GPa": 1.6, "kinetic_energy_and_motion": "O 40%, Sb 33%, La 27%"}, {"frequency_cm-1": 134, "symmetry": "T1", "allowed_in": "neither Raman nor infrared", "gruneisen_parameter": 1.1, "slope_cm-1_per_GPa": 2.5, "kinetic_energy_and_motion": "Sb 64%, O 34%; bends Sb₁₀O₂₄ groups"}, {"frequency_cm-1": 135, "symmetry": "A1", "allowed_in": "Raman", "gruneisen_parameter": 0.9, "slope_cm-1_per_GPa": 2.2, "kinetic_energy_and_motion": "Sb 88%; bends Sb₁₀O₂₄ groups"}, {"frequency_cm-1": 145, "symmetry": "T2", "allowed_in": "Raman and infrared", "gruneisen_parameter": 1.2, "slope_cm-1_per_GPa": 3.0, "kinetic_energy_and_motion": "Sb 47%, La 35%, O 18%"}, {"frequency_cm-1": 160, "symmetry": "A1", "allowed_in": "Raman", "gruneisen_parameter": 0.8, "slope_cm-1_per_GPa": 2.2, "kinetic_energy_and_motion": "Sb 90%; bends Sb₁₀O₂₄ groups"}, {"frequency_cm-1": 167, "symmetry": "T2", "allowed_in": "Raman and infrared", "gruneisen_parameter": 0.8, "slope_cm-1_per_GPa": 2.2, "kinetic_energy_and_motion": "Sb 49%, La 38%"}, {"frequency_cm-1": 191, "symmetry": "T2", "allowed_in": "Raman and infrared", "gruneisen_parameter": 0.72, "slope_cm-1_per_GPa": 2.4, "kinetic_energy_and_motion": "La 42%, Sb 37%, O 21%"}, {"frequency_cm-1": 196, "symmetry": "T1", "allowed_in": "neither Raman nor infrared", "gruneisen_parameter": 0.23, "slope_cm-1_per_GPa": 0.8, "kinetic_energy_and_motion": "O 81%; bends Sb₁₀O₂₄ groups"}, {"frequency_cm-1": 212, "symmetry": "E", "allowed_in": "Raman", "gruneisen_parameter": 0.7, "slope_cm-1_per_GPa": 2.5, "kinetic_energy_and_motion": "La 61%, Sb 31%"}, {"frequency_cm-1": 215, "symmetry": "A2", "allowed_in": "neither Raman nor infrared", "gruneisen_parameter": 1.24, "slope_cm-1_per_GPa": 4.6, "kinetic_energy_and_motion": "O 94%; bends Sb₁₀O₂₄ groups"}, {"frequency_cm-1": 219, "symmetry": "T1", "allowed_in": "neither Raman nor infrared", "gruneisen_parameter": 0.78, "slope_cm-1_per_GPa": 3.0, "kinetic_energy_and_motion": "O 72%, Sb 19%; bends Sb₁₀O₂₄ groups"}, {"frequency_cm-1": 228, "symmetry": "T1", "allowed_in": "neither Raman nor infrared", "gruneisen_parameter": 1.46, "slope_cm-1_per_GPa": 5.8, "kinetic_energy_and_motion": "O 89%; stretches La–O"}, {"frequency_cm-1": 229, "symmetry": "T2", "allowed_in": "Raman and infrared", "gruneisen_parameter": 0.56, "slope_cm-1_per_GPa": 2.2, "kinetic_energy_and_motion": "O 49%, La 35%, Sb 17%; bends Sb₁₀O₂₄ groups"}, {"frequency_cm-1": 247, "symmetry": "E", "allowed_in": "Raman", "gruneisen_parameter": 0.5, "slope_cm-1_per_GPa": 2.1, "kinetic_energy_and_motion": "O 77%, Sb 18%; bends Sb₁₀O₂₄ groups"}, {"frequency_cm-1": 248, "symmetry": "T2", "allowed_in": "Raman and infrared", "gruneisen_parameter": 0.52, "slope_cm-1_per_GPa": 2.2, "kinetic_energy_and_motion": "O 81%, Sb 16%; bends Sb₁₀O₂₄ groups"}, {"frequency_cm-1": 267, "symmetry": "T2", "allowed_in": "Raman and infrared", "gruneisen_parameter": 0.77, "slope_cm-1_per_GPa": 3.5, "kinetic_energy_and_motion": "O 78%; stretches Sb–O"}, {"frequency_cm-1": 275, "symmetry": "E", "allowed_in": "Raman", "gruneisen_parameter": 0.38, "slope_cm-1_per_GPa": 1.8, "kinetic_energy_and_motion": "O 100%; bends Sb₁₀O₂₄ groups"}, {"frequency_cm-1": 289, "symmetry": "T1", "allowed_in": "neither Raman nor infrared", "gruneisen_parameter": 0.86, "slope_cm-1_per_GPa": 4.3, "kinetic_energy_and_motion": "O 90%; bends Sb₁₀O₂₄ groups"}, {"frequency_cm-1": 296, "symmetry": "T2", "allowed_in": "Raman and infrared", "gruneisen_parameter": 0.77, "slope_cm-1_per_GPa": 3.9, "kinetic_energy_and_motion": "O 91%; bends Sb₁₀O₂₄ groups"}, {"frequency_cm-1": 308, "symmetry": "A1", "allowed_in": "Raman", "gruneisen_parameter": 0.06, "slope_cm-1_per_GPa": 0.3, "kinetic_energy_and_motion": "O 99%; bends Sb₁₀O₂₄ groups"}, {"frequency_cm-1": 315, "symmetry": "E", "allowed_in": "Raman", "gruneisen_parameter": 0.11, "slope_cm-1_per_GPa": 0.6, "kinetic_energy_and_motion": "O 90%"}, {"frequency_cm-1": 357, "symmetry": "T2", "allowed_in": "Raman and infrared", "gruneisen_parameter": 0.7, "slope_cm-1_per_GPa": 4.3, "kinetic_energy_and_motion": "O 91%; stretches Sb–O"}, {"frequency_cm-1": 363, "symmetry": "A1", "allowed_in": "Raman", "gruneisen_parameter": 0.61, "slope_cm-1_per_GPa": 3.8, "kinetic_energy_and_motion": "O 93%; stretches Sb–O"}, {"frequency_cm-1": 390, "symmetry": "T2", "allowed_in": "Raman and infrared", "gruneisen_parameter": 0.82, "slope_cm-1_per_GPa": 5.5, "kinetic_energy_and_motion": "O 94%; bends Sb₁₀O₂₄ groups"}, {"frequency_cm-1": 398, "symmetry": "T1", "allowed_in": "neither Raman nor infrared", "gruneisen_parameter": 0.84, "slope_cm-1_per_GPa": 5.8, "kinetic_energy_and_motion": "O 95%; bends Sb₁₀O₂₄ groups"}, {"frequency_cm-1": 417, "symmetry": "A2", "allowed_in": "neither Raman nor infrared", "gruneisen_parameter": 0.93, "slope_cm-1_per_GPa": 6.7, "kinetic_energy_and_motion": "O 96%; bends Sb₁₀O₂₄ groups"}, {"frequency_cm-1": 421, "symmetry": "T1", "allowed_in": "neither Raman nor infrared", "gruneisen_parameter": 0.95, "slope_cm-1_per_GPa": 6.9, "kinetic_energy_and_motion": "O 99%; bends Sb₁₀O₂₄ groups"}, {"frequency_cm-1": 482, "symmetry": "E", "allowed_in": "Raman", "gruneisen_parameter": 0.66, "slope_cm-1_per_GPa": 5.5, "kinetic_energy_and_motion": "O 97%; bends Sb₁₀O₂₄ groups"}, {"frequency_cm-1": 522, "symmetry": "T2", "allowed_in": "Raman and infrared", "gruneisen_parameter": 0.66, "slope_cm-1_per_GPa": 5.9, "kinetic_energy_and_motion": "O 91%; stretches Sb–O"}, {"frequency_cm-1": 536, "symmetry": "T1", "allowed_in": "neither Raman nor infrared", "gruneisen_parameter": 0.78, "slope_cm-1_per_GPa": 7.2, "kinetic_energy_and_motion": "O 93%; stretches Sb–O antisymmetrically"}, {"frequency_cm-1": 552, "symmetry": "E", "allowed_in": "Raman", "gruneisen_parameter": 0.53, "slope_cm-1_per_GPa": 5.1, "kinetic_energy_and_motion": "O 94%; stretches Sb–O"}, {"frequency_cm-1": 559, "symmetry": "T2", "allowed_in": "Raman and infrared", "gruneisen_parameter": 0.48, "slope_cm-1_per_GPa": 4.7, "kinetic_energy_and_motion": "O 91%; stretches Sb–O antisymmetrically"}, {"frequency_cm-1": 605, "symmetry": "A1", "allowed_in": "Raman", "gruneisen_parameter": 0.41, "slope_cm-1_per_GPa": 4.3, "kinetic_energy_and_motion": "O 94%; stretches Sb–O"}, {"frequency_cm-1": 614, "symmetry": "T2", "allowed_in": "Raman and infrared", "gruneisen_parameter": 0.44, "slope_cm-1_per_GPa": 4.7, "kinetic_energy_and_motion": "O 94%; stretches Sb–O"}, {"frequency_cm-1": 624, "symmetry": "T1", "allowed_in": "neither Raman nor infrared", "gruneisen_parameter": 0.39, "slope_cm-1_per_GPa": 4.2, "kinetic_energy_and_motion": "O 91%; stretches Sb–O antisymmetrically"}, {"frequency_cm-1": 653, "symmetry": "E", "allowed_in": "Raman", "gruneisen_parameter": 0.34, "slope_cm-1_per_GPa": 3.8, "kinetic_energy_and_motion": "O 93%; stretches Sb–O"}, {"frequency_cm-1": 667, "symmetry": "T2", "allowed_in": "Raman and infrared", "gruneisen_parameter": 0.36, "slope_cm-1_per_GPa": 4.1, "kinetic_energy_and_motion": "O 94%; stretches Sb–O"}, {"frequency_cm-1": 677, "symmetry": "A1", "allowed_in": "Raman", "gruneisen_parameter": 0.36, "slope_cm-1_per_GPa": 4.2, "kinetic_energy_and_motion": "O 93%; stretches Sb–O"}], "bulk_modulus_GPa": 58}, "structure": {"cell": {"a": 11.192}, "sites": [["La", "12d", 0.25, 0.5, 0], ["Sb", "8c", 0.2495, 0.2495, 0.2495], ["Sb", "12e", 0.2798, 0, 0], ["O", "24g", 0.0965, 0.0965, 0.3894], ["O", "24g", 0.1372, 0.1372, 0.6693]], "relaxed_in": "r²SCAN", "starting_structure": "a calculated one from the Materials Project"}, "ground_state": {"method": "r²SCAN", "program": "dft", "energy_above_hull_meV_per_atom": 0, "magnetic_order": "none"}, "notes_on_the_results": {"notes": ["A separate calculation of its harmonic spectrum, by frozen waves, found no imaginary mode at its own wavevectors."]}, "run_times": {"this_property": ["r²SCAN relaxation in a fixed cell, 3 runs (40 atoms, 4×4×4 k-mesh): from 35 s (4 steps) to 38 s (5 steps) on 16 vCPUs (AMD EPYC), summing to 1.8 min.", "r²SCAN DFPT Γ-point phonons with their ground state, 3 runs (40 atoms, 3×3×3 k-mesh): 1.8 to 3.3 min each on 16 vCPUs (Intel Xeon), summing to 8.1 min.", "Together these used 2.6 vCPU-hours."]}}